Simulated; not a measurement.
{"formula": "NH4VO3", "space_group": "Pbcm", "property": "band gap", "method": {"name": "HSE06, without phonons or spin–orbit coupling, but for the values that name the coupling", "program": "dft"}, "notes": ["HSE06's band edges were sought on its k-mesh, at points where the ground state's bands lie at or near their edges, and where its own levels pointed to a narrower gap. So a place that symmetry doesn't fix is usually taken from those bands, and is only rough.", "Coordinates of k are in the reciprocal axes of the conventional cell."], "values": {"band_gap_eV": 4.7, "gap_type": "indirect", "valence_top_at": "near k = (0.5, 0, 0.42)", "conduction_bottom_at": "near k = (0, 0, 0.31)", "least_direct_gap_eV": 4.78, "least_direct_gap_at": "near k = (0.5, 0, 0.26)", "band_gap_with_spin_orbit_eV": 4.7}, "structure": {"cell": {"a": 4.764, "b": 11.743, "c": 5.77}, "sites": [["N", "4d", 0.0616, 0.0853, 0.25], ["H", "4d", 0.1108, 0.5309, 0.25], ["H", "4d", 0.2495, 0.0399, 0.25], ["H", "8e", 0.0558, 0.1367, 0.1067], ["V", "4d", 0.4572, 0.8263, 0.25], ["O", "4c", 0.423, 0.25, 0], ["O", "4d", 0.1147, 0.8291, 0.25], ["O", "4d", 0.4319, 0.4599, 0.25]], "relaxed_in": "r²SCAN+rVV10", "starting_structure": "a calculated one from the Materials Project"}, "ground_state": {"method": "r²SCAN+rVV10", "program": "dft", "energy_above_hull_meV_per_atom": 0, "band_gap_eV": 3.48, "magnetic_order": "none"}, "notes_on_the_results": {"notes": ["Spin–orbit coupling doesn't change the gap in r²SCAN on this structure, and so is taken not to change HSE06's."], "on_the_method": {"known_error": "In our tests on 35 oxides of early transition metals to which it gave over 4 eV, HSE06's gap was always wider than the measured one, mostly an edge of absorption, by 1.0 eV on average."}}, "run_times": {"this_property": ["HSE06 single point with band energies (36 atoms, 18 k-points, bands at 10 k-points): 28 s on 16 vCPUs (AMD EPYC).", "r²SCAN single point (36 atoms, 36 k-points): 14 s on 4 vCPUs (AMD EPYC).", "r²SCAN single point (36 atoms, 120 k-points): 14 s on 16 vCPUs (AMD EPYC).", "r²SCAN single point with band energies, 3 runs (36 atoms, 36 k-points): from 7 s (bands at 72 k-points) to 11 s (bands at 44 k-points) on 16 vCPUs (AMD EPYC), summing to 28 s.", "r²SCAN+SOC single point with band energies (36 atoms, 36 k-points, with a search for the band edges over many further k-points): 15 s on 16 vCPUs (AMD EPYC).", "Together these used 24 vCPU-minutes.", "Of these, the runs added for a study of the band edges with spin–orbit coupling (methods run: r²SCAN, r²SCAN+SOC) used 16 vCPU-minutes.", "A calculation may also rest on runs that weren't added for it."]}}